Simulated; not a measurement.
{"formula": "CsV2O4(IO3)3", "space_group": "Ima2", "property": "Bader charges", "method": {"name": "r²SCAN, with Bader's analysis of the density", "program": "our DFT code", "known_error": "In our tests on over 100 crystals, our DFT code's and VASP's mean charges of an element differed by 0.01 e in the median, and by about 0.3 e at most, in perchlorates, where our DFT code's match a calculation with all the electrons."}, "notes": ["Sites are numbered by element in the order of the structure's list, and are given only where an element's atoms differ by 0.05 e or more.", "A Bader charge is not an oxidation state: in a salt it's usually smaller, and in an alloy it also counts how the atoms share the space.", "Our own script averages the atoms' charges, and gives any maximum of the density on a bond between two like atoms of a non-metal or metalloid to those atoms.", "The values leave out spin–orbit coupling.", "The remaining notes are on the crystal's structure and ground state.", "The gap in r²SCAN is typically 20 to 30% too narrow, by our tests."], "structure": {"cell": {"a": 13.883, "b": 10.477, "c": 8.155}, "sites": [["Cs", "4b", 0.25, 0.1087, 0.0002], ["V", "8c", 0.129, 0.0169, 0.492], ["I", "4b", 0.25, 0.7312, 0.2198], ["I", "8c", 0.0075, 0.2446, 0.2661], ["O", "4a", 0, 0, 0.5299], ["O", "4b", 0.25, 0.5134, 0.9118], ["O", "4b", 0.25, 0.6719, 0.4256], ["O", "8c", 0.0198, 0.1661, 0.9524], ["O", "8c", 0.0979, 0.6454, 0.8081], ["O", "8c", 0.1041, 0.123, 0.3005], ["O", "8c", 0.1491, 0.6286, 0.1468], ["O", "8c", 0.1517, 0.1276, 0.6227]], "relaxed_in": "r²SCAN", "starting_structure": "a calculated one from the Materials Project"}, "values": {"mean_charges_e": {"Cs": 0.93, "V": 2.34, "I": 2.73, "O": -1.06}, "charges_of_unlike_sites_e": {"O1": -1.03, "O2": -1.02, "O3": -1.12, "O4": -1.1, "O5": -1.14, "O6": -1.12, "O7": -1.15, "O8": -0.82}, "mean_basin_volumes_Å3": {"Cs": 35.9, "V": 6.5, "I": 15.3, "O": 15.2}}, "ground_state": {"method": "r²SCAN", "program": "our DFT code", "energy_above_hull_meV_per_atom": 0, "magnetic_order": "none"}, "run_times": {"this_property": ["Our DFT code, r²SCAN single point with Bader charges (38 atoms, 72 k-points): 38 s on 16 vCPUs (AMD EPYC)."]}}